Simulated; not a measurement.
{"formula": "Ca3InP3", "space_group": "Pnma", "property": "point defect", "of": {"defect": "In on Ca's site", "site": ["Ca", "4c", 0.2698, 0.25, 0.2896]}, "method": {"name": "HSE06 supercell at one k-point, with the atoms held where r²SCAN left them after a search in PBEsol, and corrected for its size", "program": "VASP 6.6.1, with our DFT code for the band gap and the permittivities, and pydefect 0.10.1 for the correction"}, "notes": ["Only the nearest neighbours are listed, so longer bonds may be left out.", "The remaining notes are on the crystal's structure and ground state.", "The gap in r²SCAN is typically 20 to 30% too narrow, by our tests."], "caution": "Some of these results are doubtful; see the notes after them.", "structure": {"cell": {"a": 12.064, "b": 4.145, "c": 13.512}, "sites": [["Ca", "4c", 0.0665, 0.25, 0.1016], ["Ca", "4c", 0.2698, 0.25, 0.2896], ["Ca", "4c", 0.3471, 0.25, 0.0053], ["In", "4c", 0.0508, 0.25, 0.7], ["P", "4c", 0.0511, 0.25, 0.367], ["P", "4c", 0.1028, 0.25, 0.8865], ["P", "4c", 0.2526, 0.25, 0.6287]], "relaxed_in": "r²SCAN", "starting_structure": "a calculated one from the Materials Project"}, "values": {"host_band_gap_eV": 1.68, "stable_charges": [1, 0, -1], "further_charges_may_be_stable": true, "transition_levels": [{"charges": "+1/0", "above_valence_band_eV": 1.25, "below_conduction_band_eV": 0.43}, {"charges": "0/-1", "above_valence_band_eV": 1.4, "below_conduction_band_eV": 0.28}]}, "ground_state": {"method": "r²SCAN", "program": "our DFT code", "energy_above_hull_meV_per_atom": 0, "magnetic_order": "none"}, "notes_on_the_results": {"notes": ["Charges from +1 to −1 were calculated, in a supercell of 84 atoms whose images lie 12.1 Å apart. There, at one mean-value k-point, away from Γ, VASP relaxed 13 defect structures with PBEsol, and then, with r²SCAN, the best at each charge that the defect held. A relaxation stops, often at its first step in the second functional, once it is predicted to gain under 4 meV more in the first or 8 meV in the second, and that gain is counted. One that runs out of steps may have up to 50 meV left. The size correction (after Kumagai and Oba) uses a static permittivity of 16 to 22 by axis. Of three sites it is on the one that is lowest at a charge of +1, by 0.19 and 0.59 eV in PBEsol. Its other charges were started only there, and on another site its levels may differ.", "VASP then ran HSE06 on four of the defect's structures and on the perfect cell, with the atoms held. Those are the states that were stable in r²SCAN or might become so, and the hybrid hasn't tested any other charge. The valence-band top is the perfect cell's highest level, moved by r²SCAN's step from its k-point to the true top, and the gap of 1.7 eV is HSE06's by our DFT code.", "As the Fermi level rises through the gap, the defect's charge seems to go from +1 to 0, then −1. (+1/0) lies 1.25 eV above the valence-band top and 0.43 eV below the conduction-band bottom. (0/−1) lies 1.40 eV above the valence-band top and 0.28 eV below the conduction-band bottom.", "Counting from the valence-band top, the study from r²SCAN's energies, in the same gap, has (+1/0) at 1.07 eV; (0/−1) unsettled at 1.53 eV. That study's energy at a charge of 0 isn't plain r²SCAN's, whose self-interaction tends to spread a carrier. The trapped electron's energy is taken from its orbital, as calculated in the same structure without that carrier. Not all of that study's levels are settled.", "At a charge of +1, it has 5 P at 2.64 to 2.95 Å and 2 In at 3.29 Å, where Ca had 5 P at 2.84 to 3.02 Å and 2 In at 3.23 Å. At a charge of 0, with one unpaired electron and 44% of the atoms' spin on one In, it has 5 P at 2.73 to 3.15 Å and 2 In at 3.24 Å, where Ca had 5 P at 2.84 to 3.02 Å and 2 In at 3.23 Å. At a charge of −1, it has 5 P at 2.85 to 3.27 Å, 2 In at 3.19 Å and 1 Ca at 3.34 Å, where Ca had 5 P at 2.84 to 3.02 Å, 2 In at 3.23 Å and 1 Ca at 3.53 Å.", "With self-interaction taken out, the study in r²SCAN traps an electron 0.60 eV from the conduction-band bottom, at a charge of 0. Methods can differ by half an eV or more on such a carrier, even on one structure.", "The study in r²SCAN has these doubts, which the hybrid hasn't tested. A separate search, for the crystal's doping limits, found this defect lower, with a formation energy at the valence-band top of 2.32 eV at a charge of −1, though perhaps on another site. So a stable charge or a level may be missing or wrong here.", "The charge 0 is stable by only 0.07 eV, which is within this method's error, so it may not be stable at all."], "on_the_method": {"known_error": "This sort of defect wasn't checked systematically, but donors' levels deeper than 0.1 eV were 0.3 eV from measured ones on average, and anion vacancies' 0.5 eV."}}, "run_times": {"this_property": ["Our DFT code, r²SCAN single point (28 atoms, 20 k-points): 23 s on 4 vCPUs (Intel Xeon 6975P-C).", "Our DFT code, HSE06 single point with band energies (28 atoms, 12 k-points, bands at 1 k-point): 2.0 min on 32 vCPUs (Intel Xeon).", "Our DFT code, r²SCAN single point with band energies (28 atoms, 32 k-points, bands at 4 k-points): 13 s on 16 vCPUs (Intel Xeon).", "Our DFT code, r²SCAN DFPT Γ-point phonons, permittivity and Born charges with their ground state (28 atoms, 40 k-points, 176-point k-mesh for the density and further k-points of its own for the field's response): 7.5 min on 16 vCPUs (AMD EPYC).", "pydefect, finite-size charge corrections, 20 runs: 2 to 5 s each on 4 vCPUs (AMD EPYC), summing to 53 s.", "Its runs, timed or not, include those on the perfect crystal, and the semilocal search for the defect's structures."]}}